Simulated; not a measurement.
{"formula": "ZnMoF6", "space_group": "R-3", "property": "surface energy and band edges", "of": {"face": "(0 1 -1 2)", "termination": "half a plane of F, with 2 F at 1.35 Å and ZnMo at 1.84 Å beneath it as cut"}, "method": {"name": "r²SCAN+U (U = 2.7 eV on Mo) on a slab", "program": "dft"}, "notes": ["Those differ slightly, which adds to the error of any difference between the runs, and can by itself fail a check.", "The cut leaves half of one plane on each side, and a face that ends in a whole plane can have very different values.", "The cut breaks 7.1 Zn–F (2.02 Å) bonds per nm², for the two new faces together.", "In the slab, the orbitals that have a U started from the crystal's own filling. The free atoms were slightly shaken. The outer ions' other fillings weren't searched, and one may lie lower.", "The slab is bare and stoichiometric. A learned potential (PET-OMat) chose its cut and starting positions, from which r²SCAN+U relaxed it.", "The remaining notes are on the crystal's structure and ground state.", "The gap in r²SCAN+U may be too narrow, but a U on Mo or W can also open a gap in a crystal that is really a metal.", "r²SCAN+U can choose the wrong magnetic order, or give one to a crystal that really has none."], "caution": "Some of these results are doubtful; see the notes after them.", "values": {"surface_energy_J_per_m2": null, "ionisation_energy_eV": null, "electron_affinity_eV": null}, "structure": {"cell": {"a": 5.077, "c": 14.115}, "sites": [["Zn", "3a", 0, 0, 0], ["Mo", "3b", 0, 0, 0.5], ["F", "18f", 0.0075, 0.3733, 0.2498]], "relaxed_in": "r²SCAN+U (U = 2.7 eV on Mo)", "starting_structure": "a calculated one from the Materials Project", "slab": {"atoms": 24, "thickness_A": 11.2, "surface_cell": {"a": 5.08, "b": 5.54, "gamma": 90.0}}}, "ground_state": {"method": "r²SCAN+U", "program": "dft", "energy_above_hull_meV_per_atom": 0, "magnetic_order": "ferromagnetic", "kind_of_order_is_decided_in_this_method": false}, "notes_on_the_results": {"notes": ["The slab, or the cell that it's set against, may not have kept the crystal's state of spins and orbitals. So its figures are unreliable, and none is given as a value.", "The remaining notes are on the crystal's structure and ground state.", "The magnetic order is undecided, since the lowest states are too close to rank with confidence.", "The gap depends on the order: in r²SCAN+U and on the same k-points, another state, with opposed spins and no net moment, has a gap that is 0.05 eV wider."], "on_the_method": {"known_error": "None applies, since it gives no value."}}, "run_times": {"this_property": ["The learned potential PET-OMat, first guess at the structure, which DFT may not use (8 atoms): 7 s on 4 vCPUs (Intel Xeon).", "The learned potential PET-OMat, screening and relaxations of candidate slabs, 3 runs (at most 96 atoms): from 79 s (1 face) to 10 min (14 faces) on 16 vCPUs (AMD EPYC), summing to 13 min.", "r²SCAN+U relaxation in a fixed cell, 8 runs (spin-polarised): from 19 s (8 atoms, 120 k-points, 5 steps) to 4.1 min (48 atoms, 12 k-points, cell with vacuum, 9 steps) on 16 vCPUs (Intel Xeon), summing to 13 min.", "r²SCAN+U single point, 3 runs (8 atoms, spin-polarised): from 16 s (108 k-points) to 17 s (112 k-points) on 4 vCPUs (Intel Xeon), summing to 49 s.", "r²SCAN+U single point, 5 runs (spin-polarised, cell with vacuum): from 24 s (24 atoms, 16 k-points) to 67 s (40 atoms, 12 k-points) on 16 vCPUs (Intel Xeon), summing to 3.5 min.", "r²SCAN+U single point with band energies (48 atoms, 12 k-points, bands at 29 k-points, spin-polarised, cell with vacuum): 56 s on 16 vCPUs (AMD EPYC).", "r²SCAN+U single point with band energies (8 atoms, 4×4×4 k-mesh, bands at 1 k-point, spin-polarised): 8 s on 4 vCPUs (Intel Xeon).", "HSE06 single point (8 atoms, 4×4×4 k-mesh, spin-polarised): 11 s on 16 vCPUs (AMD EPYC).", "PBEsol+U single point, 2 runs (8 atoms, 25 k-points, spin-polarised): 5 to 6 s each on 4 vCPUs (AMD EPYC).", "PBEsol+U search for the lowest filling of the orbitals (8 atoms, 25 k-points, spin-polarised, light settings): 10 s on 4 vCPUs (AMD EPYC).", "HSE06 single point (8 atoms, 4×4×4 k-mesh, spin-polarised): 23 s on 16 vCPUs (AMD EPYC).", "Together these used 8.4 vCPU-hours.", "These runs were for 4 cuts of its faces together."]}}